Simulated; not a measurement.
{"formula": "U2Np3NbN6", "space_group": "C2/m", "property": "relaxed structure and formation energy", "method": {"name": "r²SCAN", "program": "dft", "known_error": "On compounds of Pa to Cm in our tests, with or without rVV10, it missed over 50 measured formation enthalpies by 0.07 to 0.08 eV per atom and 147 volumes by 2.2% on average."}, "notes": ["A learned potential took the relaxation's first steps, and DFT finished it. No distortion of lower symmetry was looked for, except any that an order of spins or orbitals brings, so the crystal may be unstable against one.", "The values with spin–orbit coupling rest on a further run, with no atom moved and the spins started along c. All the others leave it out. With Pa to Cm we haven't tested the coupling's effect on the formation energy against measurement, and it can differ much between functionals and between programs.", "The hull is built from a list of measured and predicted phases of these elements, in the same method. Most of those were relaxed by a learned potential and then loosely by DFT, which in a few left the potential's cell as it was.", "In our tests the cohesive energies of 22 transition metals missed by 0.4 eV per atom on average, and a compound carries its elements' errors in proportion.", "In our tests the cohesive energies of Th to Cm missed by up to 1 eV per atom.", "The states at the Fermi level are averaged over about 0.1 eV.", "A label such as Np1 counts that element's sites, in the structure's order.", "Our list of phases has no other structure of this formula, so none was compared.", "A partly filled 5f shell has several states in r²SCAN, and a calculation can end in one that is up to 0.1 eV per atom above the lowest, with another gap and another ranking of the magnetic orders. In our tests, r²SCAN's volumes for metals with moments on uranium, plutonium or americium ran from 6% too small to 15% too large. In our tests against measurement, r²SCAN bound U₂N₃ too strongly, by 0.12 to 0.15 eV per atom, though it had UN's formation energy right.", "The moments on uranium and neptunium are the spins alone, without the orbital moment, which opposes the spin and is usually as large or larger. The real moments on uranium and neptunium, and their order, may be quite different, and in many such metals they vanish.", "Uranium and neptunium have no stable isotopes, so this crystal is radioactive.", "DFT can miss strong correlation in the 5f bands of uranium and neptunium, so the real states at the Fermi level may be quite different.", "r²SCAN can give a metal moments that are too large, or that the real one lacks, and can choose the wrong order."], "caution": "Some of these results are doubtful; see the notes after them.", "values": {"formation_energy_eV_per_atom": -1.523, "energy_above_hull_meV_per_atom": 20, "cohesive_energy_eV_per_atom": 6.45, "band_gap_eV": 0.0, "states_at_fermi_level_per_eV_per_atom": 0.56, "unenhanced_sommerfeld_coefficient_mJ_per_K2_per_mol_of_atoms": 1.32, "density_g_per_cm3": 13.55, "volume_Å3_per_atom": 13.93, "magnetic_order": "ferrimagnetic", "kind_of_order_is_decided_in_this_method": false, "net_moment_μB_per_formula_unit": 8.73, "formation_energy_with_spin_orbit_eV_per_atom": -1.548, "band_gap_with_spin_orbit_eV": 0.0, "states_at_fermi_level_with_spin_orbit_per_eV_per_atom": 0.76, "dimensions_of_bonding": 3, "is_polar": false, "nearest_neighbours_Å": {"Nb–N": 2.27, "U–N": 2.35, "Np–N": 2.46}, "neighbours": {"U": "6 N (2 at 2.35 and 4 at 2.36 Å), 3 Nb (2 at 3.39 and 1 at 3.41 Å), 3 U (1 at 3.39 and 2 at 3.40 Å) and 6 Np (4 at 3.41 and 2 at 3.42 Å) [UN₆ octahedron, angles 83 to 94°]", "Np1": "6 N (4 at 2.47 and 2 at 2.53 Å), 6 Np (4 at 3.39 and 2 at 3.40 Å), 2 Nb at 3.41 Å and 4 U at 3.41 Å [NpN₆ octahedron, angles 84 to 96°]", "Np2": "6 N (4 at 2.46 and 2 at 2.55 Å), 6 Np (4 at 3.39 and 2 at 3.40 Å), 4 U (2 at 3.41 and 2 at 3.42 Å) and 2 Nb at 3.41 Å [NpN₆ octahedron, angles 84 to 95°]", "Nb": "6 N (4 at 2.27 and 2 at 2.28 Å), 6 U (4 at 3.39 and 2 at 3.41 Å) and 6 Np at 3.41 Å [NbN₆ octahedron]", "N1": "1 Nb at 2.28 Å, 2 U at 2.35 Å and 3 Np (2 at 2.46 and 1 at 2.53 Å)", "N2": "1 Nb at 2.27 Å, 2 U at 2.36 Å and 3 Np (1 at 2.46, 1 at 2.47 and 1 at 2.55 Å)"}, "lowest_mixture_of_other_formulas": [{"formula": "UNp5N6", "space_group": "C2/m", "share_of_atoms": 0.5, "formation_energy_eV_per_atom": -1.564, "structure_is_from": "Alexandria"}, {"formula": "UNbN2", "space_group": "Pnma", "share_of_atoms": 0.333, "formation_energy_eV_per_atom": -1.509, "structure_is_from": "the Materials Project"}, {"formula": "UNpN2", "space_group": "R-3m", "share_of_atoms": 0.167, "formation_energy_eV_per_atom": -1.55, "structure_is_by_analogy": true}], "energy_above_that_mixture_meV_per_atom": 20}, "structure": {"cell": {"a": 5.873, "b": 10.202, "c": 5.918, "beta": 109.41}, "sites": [["U", "4g", 0, 0.1662, 0], ["Np", "2c", 0, 0, 0.5], ["Np", "4h", 0, 0.3335, 0.5], ["Nb", "2b", 0, 0.5, 0], ["N", "4i", 0.2519, 0, 0.2257], ["N", "8j", 0.2355, 0.339, 0.2251]], "relaxed_in": "r²SCAN", "before_relaxation": {"source": "a calculated one from the Alexandria database", "space_group": "C2/m", "cell": {"a": 5.87, "b": 10.164, "c": 5.854, "beta": 109.58}, "sites": [["U", "4g", 0, 0.1664, 0], ["Np", "2c", 0, 0, 0.5], ["Np", "4h", 0, 0.3334, 0.5], ["Nb", "2b", 0, 0.5, 0], ["N", "4i", 0.2568, 0, 0.238], ["N", "8j", 0.2398, 0.3385, 0.2351]]}}, "notes_on_the_results": {"notes": ["Through its 6 N, U shares edges with 3 U, 6 Np and 3 Nb, and corners with 6 Np. Through its 6 N, each Np shares edges with 4 U, 6 Np and 2 Nb, and corners with 4 U and 2 Nb. Through its 6 N, Nb shares edges with 6 U and 6 Np, and corners with 6 Np.", "The formation energy is relative to α-U, α-Np, bcc Nb and N₂ molecules.", "The magnetic order is undecided, since the lowest states are too close to rank with confidence.", "Spin–orbit coupling's change in the states at the Fermi level is so large that it may come from a sharp peak in the density of states, and is then unreliable."]}, "run_times": {"relaxation_and_ground_state": ["The learned potential PET-OMat, first guess at the structure, which DFT may not use (12 atoms): 10 s on 4 vCPUs (AMD EPYC).", "r²SCAN single point (12 atoms, 4×4×4 k-mesh, spin-polarised): 2.2 min on 4 vCPUs (Intel Xeon).", "r²SCAN single point, 35 runs (spin-polarised): from 30 s (12 atoms, 288 k-points, light settings) to 17 min (24 atoms, 320 k-points) on 16 vCPUs, summing to 1.9 h.", "r²SCAN single point, 2 runs (48 atoms, spin-polarised): 3.5 min (72 k-points, light settings) and 2.2 h (144 k-points) on 32 vCPUs (Intel Xeon).", "r²SCAN relaxation, 9 runs (spin-polarised): from 3.5 min (12 atoms, 294 k-points, 9 steps) to 1.9 h (48 atoms, 144 k-points, 13 steps) on 16 vCPUs, summing to 4.4 h.", "r²SCAN relaxation (48 atoms, 72 k-points, spin-polarised, 9 steps): 2.9 h on 32 vCPUs (Intel Xeon).", "r²SCAN relaxation, with its SCF unconverged, 2 runs (48 atoms, spin-polarised): 14 min (72 k-points) and 37 min (144 k-points) on 16 vCPUs (Intel Xeon).", "r²SCAN single point, with its SCF unconverged (48 atoms, 144 k-points, spin-polarised): 32 min on 16 vCPUs (Intel Xeon).", "r²SCAN relaxation, out of memory (48 atoms, 144 k-points, spin-polarised): 6 s on 32 vCPUs (Intel Xeon).", "r²SCAN single point with band energies (12 atoms, 640 k-points, bands at 402 k-points, spin-polarised): 1.8 min on 16 vCPUs (AMD EPYC).", "r²SCAN single point with density of states (12 atoms, 5×5×5 k-mesh, 10×10×10 k-mesh for the density of states, spin-polarised): 37 s on 16 vCPUs (AMD EPYC).", "r²SCAN+SOC single point with density of states (12 atoms, 5×5×5 k-mesh, 10×10×10 k-mesh for the density of states): 4.0 min on 16 vCPUs (AMD EPYC).", "Together these used 289 vCPU-hours."]}}